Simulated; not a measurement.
{"material": "amorphous Sb₃₆Ge₃₁Se₃₃", "family": "selector and phase-change alloys", "design": {"base": "Sb", "second": "Ge", "second_percent": 31, "third": "Se", "third_percent": 33, "fourth": null, "fourth_percent": 0}, "nominal_atomic_percent": {"Ge": 31.0, "Sb": 36.0, "Se": 33.0}, "method": "One cell of this glass, which learned potentials quenched from the melt and DFT then relaxed. One cell's values scatter about the glass's. The melts were cooled under a load, which was chosen to bring six trial glasses near their measured densities. So fast a quench leaves more disorder than a real glass has, and the composition may really crystallise or unmix. VASP then calculated the cells in r²SCAN+rVV10 at one k-point, without spin. A cell counts as relaxed if no force is over 0.15 eV/Å. A learned potential proposes how the ions follow a strain or a field, and directions in which it slides are pinned. That can leave one cell's modulus a fifth too high. The moduli are Voigt's averages, an upper bound. Neighbours are counted within 0.4 Å of the sum of their covalent radii but not across four-membered rings, and their means are over the atoms. The mean bond length averages each kind of bond's median. The formation energy is from the elements' crystals and molecules, whose runs had their own cutoff and k-meshes, with no correction. The electrons' responses are plain r²SCAN's. The spectrum is of independent electrons on a finer mesh, with the empty bands raised by HSE06's shift. Tauc's line is fitted where α is 100,000 to 400,000 per cm. The index is at 1550 nm, from that spectrum alone. The index leaves out the defects' absorption, below the Tauc gap or under 0.25 eV in r²SCAN. A nearly gapless cell's index can be a fifth from the others'.", "check_against_measurements": {"summary": "Against measurements on chalcogenide films and glasses, this method's mean error, and its root-mean-square error in a change, were: density 3% low and 4% (32 cases, and 1 with no value); Young's modulus 14% low and 20% (32 cases); index 7% high and 11% (18 cases); dielectric constant κ 4% high and 24% (8 cases, and 2 with no value); Tauc gap 22% low and 29% (27 cases). Over amorphous materials of all sorts, they were 1% high and 2% for 50 bond lengths, and 1% high and 13% for 53 coordination numbers. Between like materials the Tauc gap did no better than predicting no change. There were too few cases to judge dielectric constant κ. No formation energy or thermal conductivity was compared.", "properties": {"density": {"bar": "met", "least_change_taken_as_resolved": "10%"}, "Young's modulus": {"bar": "missed, with an error in a change of 20%, against a bar of 13% and 44% for predicting no change", "least_change_taken_as_resolved": "22%"}, "refractive index": {"bar": "missed, with an error in a change of 11%, against a bar of 3.5% and 22% for predicting no change", "least_change_taken_as_resolved": "13%"}, "mean bond length": {"bar": "missed, with an error in a change of 2.7% among films, against a bar of 2% and 22% for predicting no change", "least_change_taken_as_resolved": "4%"}, "mean coordination number": {"bar": "missed, with an error in a change of 13% (15% among films), against a bar of 10% and 69% for predicting no change", "least_change_taken_as_resolved": "17%"}}, "failed": {"Tauc gap, between like materials": "an error in a change of 29%, against a bar of 9% and 24% for predicting no change"}}, "atoms_in_the_cell": {"Ge": 31, "Sb": 36, "Se": 33}, "density_g_per_cm3": 5.45, "youngs_modulus_gpa": 34.996, "mean_coordination": 3.1, "mean_bond_length_angstrom": 2.647, "formation_energy_ev_per_atom": -0.013, "refractive_index": 4.717, "bulk_modulus_gpa": 24.455, "shear_modulus_gpa": 13.871, "hse06_gap_between_levels_at_gamma_ev": 0.5, "failures": ["It gave no response to a field. Its gap in r²SCAN is under 0.25 eV, which is too narrow for a finite field."], "structure_from_the_learned_potential": {"cubic_cell_side_angstrom": 14.225, "positions_angstrom": {"Ge": [[3.612, 2.055, 10.565], [10.132, 4.649, 0.081], [3.966, 0.836, 12.844], [14.218, 6.252, 8.609], [9.037, 3.898, 2.247], [1.886, 4.973, 5.505], [1.824, 11.704, 4.176], [0.147, 10.433, 7.29], [0.209, 10.149, 0.478], [1.124, 8.156, 7.342], [2.826, 9.251, 4.016], [2.961, 3.896, 3.401], [6.837, 2.79, 9.272], [12.075, 3.055, 13.657], [4.396, 0.639, 5.239], [9.705, 4.999, 4.398], [6.969, 13.775, 0.658], [8.407, 7.553, 7.223], [14.105, 5.807, 12.472], [4.27, 10.69, 8.349], [12.228, 7.235, 5.971], [9.496, 13.053, 11.21], [5.228, 11.236, 6.064], [13.238, 12.108, 3.815], [6.627, 3.122, 2.265], [4.48, 12.914, 11.764], [4.03, 11.132, 13.401], [11.995, 9.782, 9.286], [10.937, 13.292, 1.198], [11.075, 9.508, 2.784], [1.511, 8.0, 0.319]], "Sb": [[6.626, 7.976, 13.401], [3.786, 0.664, 8.179], [10.649, 1.767, 2.572], [2.148, 11.961, 0.88], [2.832, 12.57, 9.676], [6.029, 3.001, 13.811], [12.144, 11.245, 13.706], [8.06, 4.809, 12.52], [5.472, 5.637, 6.569], [1.841, 5.612, 10.597], [6.439, 9.932, 9.782], [0.127, 2.192, 0.858], [6.843, 12.69, 10.608], [2.278, 4.113, 0.791], [10.283, 1.053, 5.326], [11.85, 7.151, 9.897], [11.533, 1.592, 9.581], [13.127, 3.008, 3.415], [3.424, 7.207, 12.847], [13.661, 4.442, 6.563], [13.192, 0.662, 5.015], [6.634, 0.246, 8.366], [0.037, 5.861, 0.944], [13.438, 13.078, 11.852], [7.815, 11.729, 5.64], [10.49, 10.497, 11.368], [10.573, 7.377, 14.149], [11.845, 11.226, 6.963], [11.32, 0.74, 12.398], [1.402, 14.211, 13.478], [7.46, 9.625, 3.676], [9.114, 7.871, 11.696], [0.592, 1.759, 7.106], [6.942, 1.379, 4.284], [5.991, 10.252, 0.831], [8.625, 10.119, 7.936]], "Se": [[6.689, 6.7, 8.665], [4.265, 12.526, 4.196], [10.28, 3.49, 6.222], [0.073, 10.382, 9.708], [13.633, 9.586, 2.723], [5.17, 9.009, 5.002], [8.046, 6.874, 1.041], [10.914, 9.327, 5.365], [12.463, 4.24, 11.607], [13.779, 0.36, 9.049], [7.843, 11.75, 13.972], [1.695, 12.083, 6.613], [6.739, 3.41, 6.925], [10.058, 13.735, 8.941], [8.028, 6.775, 4.937], [11.617, 6.269, 3.769], [2.63, 1.554, 3.814], [10.657, 11.967, 3.323], [5.223, 4.785, 3.354], [4.675, 14.16, 0.959], [5.091, 3.943, 10.444], [1.435, 7.388, 5.008], [8.847, 3.433, 10.39], [3.436, 9.508, 11.721], [7.806, 13.612, 2.858], [3.395, 8.285, 1.908], [10.455, 6.328, 7.573], [13.059, 7.938, 12.311], [3.354, 8.444, 8.216], [7.915, 1.245, 13.518], [3.191, 4.655, 7.469], [1.447, 3.037, 10.815], [13.384, 13.328, 1.686]]}}, "structure_relaxed_by_dft": {"cubic_cell_side_angstrom": 14.12, "positions_angstrom": {"Ge": [[3.75, 2.08, 10.613], [10.351, 4.584, 0.075], [3.751, 0.631, 12.703], [13.923, 6.126, 8.571], [9.289, 4.062, 2.304], [1.842, 4.79, 5.35], [1.83, 11.657, 4.12], [0.096, 10.269, 7.237], [14.117, 10.096, 0.504], [0.984, 7.962, 7.186], [2.69, 9.148, 4.015], [3.155, 3.971, 3.293], [7.002, 2.718, 9.098], [12.232, 3.007, 13.483], [4.469, 0.723, 5.091], [9.684, 5.034, 4.587], [6.785, 13.729, 0.351], [8.264, 7.62, 7.234], [14.033, 5.84, 12.289], [4.071, 10.649, 8.277], [12.065, 7.258, 6.0], [9.261, 13.039, 11.336], [5.14, 11.217, 6.051], [13.166, 12.067, 3.933], [6.974, 3.131, 2.204], [4.356, 12.644, 11.657], [3.68, 10.873, 13.165], [11.85, 9.62, 9.263], [11.112, 13.256, 1.19], [10.917, 9.699, 2.856], [1.466, 8.018, 0.342]], "Sb": [[6.403, 8.02, 13.256], [3.713, 0.66, 8.283], [10.843, 1.892, 2.819], [1.831, 12.054, 0.631], [2.625, 12.451, 9.672], [6.028, 3.178, 13.785], [11.576, 10.811, 13.931], [8.181, 4.833, 12.561], [5.521, 5.476, 6.404], [1.882, 5.677, 10.416], [6.24, 9.815, 9.689], [0.418, 2.29, 0.769], [6.686, 12.534, 10.494], [2.523, 4.266, 0.691], [10.939, 0.785, 5.539], [11.538, 6.964, 9.856], [11.355, 1.561, 9.727], [13.32, 3.212, 3.422], [3.412, 6.997, 12.848], [13.218, 4.231, 6.573], [13.862, 0.821, 4.905], [6.555, 0.17, 8.244], [0.068, 5.771, 0.87], [12.719, 12.614, 11.872], [7.738, 11.553, 5.546], [10.285, 10.504, 11.26], [10.471, 7.357, 14.01], [11.74, 11.221, 7.044], [11.066, 0.712, 12.741], [1.091, 0.1, 12.969], [7.209, 9.36, 3.648], [8.994, 7.796, 11.489], [0.728, 1.952, 7.38], [7.092, 1.243, 4.086], [5.571, 10.216, 0.83], [8.472, 10.177, 7.947]], "Se": [[6.551, 6.651, 8.594], [4.288, 12.449, 4.106], [10.847, 2.83, 7.129], [0.078, 10.064, 9.659], [13.492, 9.622, 2.873], [4.973, 8.938, 5.121], [7.867, 6.691, 0.871], [10.773, 9.358, 5.442], [12.474, 4.221, 11.387], [13.468, 0.214, 8.745], [7.49, 11.57, 13.682], [1.684, 11.923, 6.565], [7.042, 3.39, 6.73], [9.842, 13.677, 9.031], [7.934, 7.103, 4.862], [11.524, 6.347, 3.763], [2.779, 1.588, 3.514], [10.611, 12.134, 3.488], [5.478, 4.737, 3.316], [4.567, 0.241, 0.898], [5.27, 3.886, 10.277], [1.309, 7.23, 4.836], [8.956, 3.407, 10.274], [3.327, 9.208, 11.461], [7.909, 13.541, 2.402], [3.353, 8.185, 1.931], [10.218, 6.232, 7.494], [12.875, 7.936, 12.186], [3.264, 8.388, 7.915], [7.505, 1.212, 12.857], [3.274, 4.476, 7.286], [1.605, 3.119, 10.919], [13.495, 13.43, 1.903]]}}, "run_times": ["melt and quench on a learned NEP in LAMMPS, and an anneal on PET-MAD-S 1.6, 6 runs (100 atoms): 1,100 to 1,967 s each on 4 vCPUs (AMD EPYC).", "r²SCAN+rVV10 relaxation in VASP, 6 runs (100 atoms): 570 to 1,295 s each on 16 vCPUs (AMD EPYC, Intel Xeon).", "r²SCAN response to a field in VASP, 2 runs (100 atoms): 2,264 to 4,000 s each on 16 vCPUs (AMD EPYC, Intel Xeon).", "r²SCAN+rVV10 elastic constants in VASP, 6 runs (100 atoms): 574 to 1,342 s each on 16 vCPUs (AMD EPYC, Intel Xeon).", "HSE06 levels in VASP, 4 runs (100 atoms): 155 to 228 s each on 16 vCPUs (AMD EPYC).", "r²SCAN optical spectrum in VASP, 4 runs (100 atoms): 380 to 701 s each on 16 vCPUs (AMD EPYC, Intel Xeon).", "r²SCAN+rVV10 force constants in VASP (100 atoms): 498 s on 16 vCPUs (AMD EPYC).", "r²SCAN response to a field in VASP, with no result, 2 runs: 80 to 81 s each on 16 vCPUs (AMD EPYC, Intel Xeon)."]}